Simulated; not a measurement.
{"material": "amorphous SiO₂/largely crystalline HfO₂ with an oxide layer of 75% B and 25% Lu", "family": "dipole layers between amorphous silica and largely crystalline hafnia", "design": {"dopant": "Lu", "codopant": "B", "share": 75}, "added_cations_1e14_per_cm2": {"B": 5.44, "Lu": 1.81}, "method": "Learned potentials made this structure. NEP89 quenched the two films, and PET-MAD relaxed them, and then, with every mass set to 25 u, melted the middle of the stack at 5000 K, held it at 3200 K for 4.5 ps, cooled it to 1400 K in 9 ps and then to 100 K, and relaxed it. r²SCAN at 500 eV (PAW, Γ point, dipole correction) then relaxed it for up to 12 steps, towards 0.12 eV/Å. Atoms tagged 0 stayed where the potentials put them, and those tagged 2 moved as one body. The undoped stacks' and crystalline oxides' values were calculated beforehand in the DFT code, with the same PAW files. A threshold shift is the vacuum step of a blank, which is the same stack with a layer of HfO₂, less this stack's.", "check_against_measurements": "This method missed its check: for six elements, differences between mean shifts were 0.32 V off, where 0.25 was allowed and predicting no change gives 0.44. That supports a large change's direction, and not its size. The other quantities are unchecked. No measured shift was compared for B. No measured shift was compared for Lu.", "limits": "There is no silicon channel, gate metal or fixed charge, and the layer was put at the interface by hand. The potentials have no explicit long-range electrostatics. PET-MAD's energies favour large dipoles more than r²SCAN's do, so it probably exaggerates differences between layers. The slab's free faces can set its gap. The melt's height is fixed by an assumed volume for each oxide, which the added thickness mostly repeats.", "note": "This is one small glass. Its step scatters from glass to glass by 0.6 to 1.2 V, depending on the layer, so only the mean of many is a prediction. A state's shares are as the DFT code divides it among the atoms, and another division would give other shares.", "zero_of_the_shifts": "The blank only adds HfO₂ to HfO₂, which should shift nothing, yet its vacuum step lies 0.26 ± 0.05 V from that of the stack with no layer, for an unknown cause. So the zero of these shifts is unsure by about that much, and those from the blank were mostly more negative than the measured ones. This layer's mean shift is negative from the blank and positive from the stack with no layer, so the calculation doesn't show which way it moves a threshold.", "threshold_shift_of_all_cells_V": {"mean": -0.133, "standard_error": 0.079, "cells": 128, "mean_from_the_stack_with_no_layer": 0.132}, "r2SCAN": {"vacuum_step_hafnia_less_silica_eV": -0.298, "slab_gap_eV": 4.115, "highest_filled_state_shares": {"O": 0.96, "Si": 0.0, "Hf": 0.04, "B": 0.0, "Lu": 0.0}, "lowest_empty_state_shares": {"O": 0.38, "Si": 0.0, "Hf": 0.6, "B": 0.02, "Lu": 0.0}, "threshold_shift_V": -0.668, "largest_force_left_eV_per_angstrom": 0.091, "dopants": {"B": {"effective_coordination_number": 2.87, "oxygen_bond_angstrom": 1.366, "share_of_its_oxygens_on_Si": 0.56, "share_of_its_oxygens_on_Hf": 0.33}, "Lu": {"effective_coordination_number": 5.44, "oxygen_bond_angstrom": 2.202, "share_of_its_oxygens_on_Si": 0.33, "share_of_its_oxygens_on_Hf": 0.5}}, "Si_O_Si_bridges": 42, "oxygens_on_one_Si": 13, "O_O_bonds": 0}, "HSE06_on_that_structure": {"vacuum_step_hafnia_less_silica_eV": -0.338, "slab_gap_eV": 5.098}, "structure_from_the_learned_potentials": {"cell_angstrom": [10.5, 10.5, 29.0], "elements": "O Si Si Si O O O Si O O O O O O O Si O O Si Si O O Si O O Si O O Si O Si O Si O Si O O O Si O O O O O Si Si O O O Si O O O O Si O O Si O O O O O Si O Si O Si Si Si O O O O Hf O O O Hf Hf O Hf O Hf Hf O O Hf O O O O Hf O O O O Hf Hf O O O Hf O O Hf O O O O Hf O Hf Hf O O Hf Hf Hf O O O O O O O O O Hf O O Hf Hf Hf Hf O O O O Hf O O O O O O B Lu O B O O B O O B O Lu B O O O B O", "tags": "00010101100101010011101101110001011110000001000010010101011110101100010112121211111222221212111212222222112122211212121121221211112122121122211111111111111111111111", "positions_angstrom": [[7.743, 0.365, 5.707], [9.655, 6.299, 8.326], [7.18, 1.645, 6.582], [8.392, 6.877, 11.195], [1.966, 5.513, 5.91], [2.86, 4.16, 9.797], [10.245, 7.582, 7.541], [2.143, 9.192, 10.445], [1.562, 0.086, 11.015], [6.762, 8.245, 5.513], [7.498, 1.3, 8.161], [9.813, 1.377, 10.927], [8.402, 5.485, 7.676], [5.676, 9.991, 12.224], [0.429, 5.288, 8.248], [9.097, 2.222, 12.114], [3.124, 0.401, 6.934], [3.268, 7.054, 7.672], [0.636, 6.871, 11.886], [2.122, 4.256, 11.26], [7.957, 3.104, 11.381], [9.973, 4.476, 5.956], [6.89, 4.218, 11.854], [7.691, 5.579, 11.756], [5.882, 6.712, 7.5], [0.636, 3.105, 16.736], [7.224, 7.978, 11.187], [7.333, 10.317, 10.27], [1.796, 0.036, 7.804], [5.55, 1.588, 6.383], [4.544, 6.226, 8.258], [1.206, 7.948, 10.837], [3.195, 3.532, 8.35], [9.118, 6.724, 9.768], [1.192, 2.857, 13.632], [10.206, 3.013, 13.051], [1.404, 3.285, 15.238], [1.057, 1.199, 8.698], [6.973, 10.341, 8.709], [4.412, 6.795, 5.374], [4.245, 4.676, 7.876], [9.366, 8.758, 5.522], [4.045, 2.17, 8.459], [5.56, 4.354, 10.938], [7.913, 9.271, 6.102], [8.308, 4.665, 6.278], [7.144, 5.593, 5.475], [2.264, 9.379, 8.849], [2.222, 3.942, 12.979], [2.872, 6.86, 6.094], [5.365, 10.351, 8.351], [4.73, 6.331, 9.858], [7.734, 9.245, 7.751], [3.556, 8.893, 11.179], [6.051, 6.814, 5.888], [1.425, 2.734, 11.002], [7.751, 3.126, 6.252], [7.117, 9.507, 11.654], [1.801, 1.351, 13.534], [1.361, 7.004, 13.367], [9.733, 2.383, 16.459], [1.903, 3.441, 7.338], [9.602, 7.208, 12.208], [0.908, 4.65, 6.815], [0.925, 5.39, 11.295], [4.307, 9.229, 12.553], [0.64, 10.018, 6.833], [0.274, 8.526, 6.342], [4.538, 0.976, 7.501], [0.85, 1.382, 10.343], [1.712, 7.989, 5.704], [8.272, 1.478, 13.289], [8.562, 4.606, 19.124], [2.168, 5.67, 21.805], [2.004, 2.234, 19.55], [10.141, 2.175, 21.599], [4.504, 7.504, 15.58], [2.169, 9.17, 21.808], [5.408, 2.268, 19.333], [4.303, 5.361, 19.677], [4.26, 4.845, 15.108], [10.365, 5.622, 19.347], [7.598, 0.121, 15.09], [3.634, 9.169, 23.205], [6.299, 0.426, 22.104], [7.414, 2.177, 21.806], [4.886, 5.675, 21.621], [6.299, 7.424, 22.104], [3.623, 3.509, 19.655], [4.929, 0.423, 23.578], [2.888, 4.361, 17.185], [7.744, 3.926, 23.622], [1.969, 8.974, 19.374], [6.065, 4.081, 19.966], [0.985, 3.935, 19.968], [7.411, 9.176, 21.809], [3.941, 9.053, 18.811], [3.634, 2.169, 23.206], [8.891, 2.174, 23.186], [10.183, 7.425, 23.553], [7.743, 0.427, 23.621], [10.14, 5.674, 21.598], [3.633, 5.669, 23.203], [4.886, 9.175, 21.622], [7.049, 8.14, 17.764], [3.597, 3.149, 15.855], [2.486, 7.419, 23.622], [4.729, 2.243, 17.245], [2.486, 3.919, 23.621], [4.93, 7.421, 23.579], [1.054, 0.42, 22.086], [5.379, 2.319, 14.722], [3.522, 0.177, 17.383], [1.054, 3.919, 22.084], [9.196, 6.983, 18.508], [2.486, 0.419, 23.626], [8.446, 3.738, 17.239], [8.891, 5.673, 23.186], [3.592, 6.179, 16.868], [8.134, 9.71, 12.894], [10.184, 3.921, 23.554], [5.316, 5.662, 17.953], [10.182, 0.424, 23.554], [4.93, 3.923, 23.58], [3.004, 6.593, 18.745], [4.887, 2.176, 21.623], [6.246, 0.456, 19.914], [5.519, 10.277, 17.187], [5.882, 9.15, 19.062], [7.346, 3.182, 15.491], [2.169, 2.168, 21.808], [7.306, 6.243, 18.667], [1.054, 7.42, 22.084], [8.89, 9.174, 23.186], [6.477, 1.342, 16.277], [7.413, 5.675, 21.807], [1.861, 9.58, 17.528], [6.088, 7.301, 19.994], [7.744, 7.424, 23.62], [6.299, 3.925, 22.104], [10.139, 9.174, 21.599], [10.208, 7.334, 15.184], [1.283, 0.335, 19.972], [7.173, 2.253, 17.955], [3.378, 10.067, 13.572], [0.069, 4.477, 17.445], [8.008, 0.245, 13.805], [3.362, 6.093, 13.73], [6.463, 4.004, 13.391], [6.412, 3.231, 14.495], [3.543, 5.39, 11.689], [4.723, 7.815, 13.296], [4.601, 5.337, 10.784], [6.744, 7.749, 14.665], [3.15, 0.989, 15.447], [5.441, 7.73, 14.63], [1.661, 2.125, 17.551], [8.289, 7.526, 16.051], [0.908, 6.986, 14.802], [1.985, 6.518, 15.512], [3.654, 1.075, 19.155], [0.919, 7.38, 19.965], [2.774, 0.627, 14.178], [7.78, 5.577, 16.736]]}, "structure_after_r2SCAN": {"cell_angstrom": [10.5, 10.5, 29.0], "elements": "O Si Si Si O O O Si O O O O O O O Si O O Si Si O O Si O O Si O O Si O Si O Si O Si O O O Si O O O O O Si Si O O O Si O O O O Si O O Si O O O O O Si O Si O Si Si Si O O O O Hf O O O Hf Hf O Hf O Hf Hf O O Hf O O O O Hf O O O O Hf Hf O O O Hf O O Hf O O O O Hf O Hf Hf O O Hf Hf Hf O O O O O O O O O Hf O O Hf Hf Hf Hf O O O O Hf O O O O O O B Lu O B O O B O O B O Lu B O O O B O", "tags": "00010101100101010011101101110001011110000001000010010101011110101100010112121211111222221212111212222222112122211212121121221211112122121122211111111111111111111111", "positions_angstrom": [[7.743, 0.365, 5.707], [9.655, 6.299, 8.326], [7.18, 1.645, 6.582], [8.378, 6.744, 11.226], [1.966, 5.513, 5.91], [2.825, 4.134, 9.779], [10.245, 7.582, 7.541], [2.137, 9.145, 10.439], [1.595, 0.052, 11.008], [6.762, 8.245, 5.513], [7.498, 1.3, 8.161], [9.824, 1.306, 10.879], [8.402, 5.485, 7.676], [5.672, 9.845, 12.187], [0.429, 5.288, 8.248], [9.07, 2.104, 12.074], [3.124, 0.401, 6.934], [3.268, 7.054, 7.672], [0.644, 6.83, 11.882], [2.134, 4.214, 11.268], [7.944, 3.007, 11.343], [9.973, 4.476, 5.956], [6.859, 4.096, 11.828], [7.68, 5.464, 11.858], [5.882, 6.712, 7.5], [0.462, 2.747, 16.641], [7.206, 7.841, 11.133], [7.333, 10.237, 10.258], [1.796, 0.036, 7.804], [5.55, 1.588, 6.383], [4.544, 6.226, 8.258], [1.146, 7.938, 10.825], [3.195, 3.532, 8.35], [9.114, 6.627, 9.791], [1.177, 2.735, 13.57], [10.178, 2.872, 13.021], [1.296, 3.05, 15.206], [1.057, 1.199, 8.698], [6.973, 10.341, 8.709], [4.412, 6.795, 5.374], [4.245, 4.676, 7.876], [9.366, 8.758, 5.522], [4.045, 2.17, 8.459], [5.618, 4.317, 10.808], [7.913, 9.271, 6.102], [8.308, 4.665, 6.278], [7.144, 5.593, 5.475], [2.264, 9.379, 8.849], [2.15, 3.911, 12.994], [2.872, 6.86, 6.094], [5.365, 10.351, 8.351], [4.683, 6.303, 9.862], [7.734, 9.245, 7.751], [3.55, 8.765, 11.129], [6.051, 6.814, 5.888], [1.45, 2.683, 11.018], [7.751, 3.126, 6.252], [7.11, 9.368, 11.607], [1.887, 1.282, 13.421], [1.398, 6.951, 13.348], [9.584, 2.019, 16.303], [1.903, 3.441, 7.338], [9.598, 7.094, 12.217], [0.908, 4.65, 6.815], [0.958, 5.366, 11.268], [4.312, 9.061, 12.511], [0.64, 10.018, 6.833], [0.274, 8.526, 6.342], [4.538, 0.976, 7.501], [0.868, 1.342, 10.344], [1.712, 7.989, 5.704], [8.241, 1.323, 13.207], [8.358, 4.201, 19.009], [1.985, 5.179, 21.707], [1.813, 1.749, 19.477], [9.958, 1.684, 21.5], [4.496, 7.168, 15.488], [1.986, 8.68, 21.71], [5.232, 1.81, 19.261], [4.109, 4.869, 19.589], [4.127, 4.561, 15.148], [10.187, 5.164, 19.262], [7.477, -0.058, 14.961], [3.451, 8.678, 23.107], [6.116, -0.065, 22.005], [7.231, 1.686, 21.708], [4.703, 5.184, 21.523], [6.116, 6.933, 22.006], [3.424, 3.032, 19.631], [4.746, -0.068, 23.48], [2.82, 4.118, 17.266], [7.561, 3.435, 23.524], [1.883, 8.431, 19.268], [5.87, 3.622, 19.865], [0.784, 3.46, 19.862], [7.228, 8.685, 21.71], [3.851, 8.657, 18.677], [3.451, 1.678, 23.107], [8.708, 1.684, 23.088], [10.0, 6.934, 23.455], [7.56, -0.064, 23.523], [9.956, 5.183, 21.5], [3.45, 5.178, 23.105], [4.703, 8.684, 21.524], [6.924, 7.756, 17.683], [3.438, 2.874, 15.902], [2.303, 6.928, 23.524], [4.577, 1.905, 17.207], [2.303, 3.429, 23.523], [4.746, 6.93, 23.481], [0.871, -0.071, 21.988], [5.156, 2.076, 14.636], [3.365, -0.261, 17.282], [0.871, 3.428, 21.986], [9.064, 6.554, 18.342], [2.303, -0.072, 23.528], [8.265, 3.345, 17.11], [8.708, 5.182, 23.088], [3.525, 5.917, 16.851], [8.156, 9.558, 12.812], [10.001, 3.43, 23.456], [5.193, 5.282, 17.898], [9.998, -0.067, 23.456], [4.746, 3.432, 23.482], [2.925, 6.318, 18.758], [4.704, 1.685, 21.524], [6.091, 0.022, 19.824], [5.37, 9.926, 17.054], [5.768, 8.73, 18.986], [7.158, 2.884, 15.372], [1.986, 1.677, 21.71], [7.144, 5.838, 18.568], [0.87, 6.93, 21.986], [8.707, 8.683, 23.088], [6.27, 1.014, 16.169], [7.23, 5.184, 21.709], [1.744, 9.08, 17.43], [5.961, 6.885, 19.904], [7.561, 6.933, 23.522], [6.116, 3.434, 22.006], [9.956, 8.683, 21.5], [10.191, 7.125, 15.126], [1.16, -0.172, 19.865], [7.028, 1.855, 17.829], [3.357, 9.9, 13.496], [-0.1, 4.106, 17.356], [7.968, 0.088, 13.719], [3.362, 5.899, 13.761], [6.274, 3.753, 13.29], [6.205, 2.966, 14.4], [3.598, 5.229, 11.697], [4.729, 7.651, 13.247], [4.62, 5.262, 10.748], [6.755, 7.516, 14.638], [2.993, 0.692, 15.422], [5.456, 7.49, 14.577], [1.521, 1.814, 17.45], [8.294, 7.143, 16.082], [0.904, 6.818, 14.759], [1.942, 6.295, 15.482], [3.48, 0.641, 19.032], [0.74, 6.888, 19.86], [2.744, 0.452, 14.104], [7.624, 5.195, 16.615]]}, "run_times": ["melt and quench of 2 cells with the learned potential PET-MAD, 64 runs (164 atoms): 1,990 to 3,538 s each on 4 vCPUs (AMD EPYC, Intel Xeon).", "r²SCAN relaxation, 128 runs (164 atoms): 103 to 1,039 s each on 16 vCPUs (AMD EPYC, Intel Xeon).", "HSE06 single point, 4 runs (164 atoms): 439 to 869 s each on 16 vCPUs (AMD EPYC, Intel Xeon)."]}